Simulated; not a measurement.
{"formula": "ScNiIn5", "space_group": "P4/mmm", "property": "relaxed structure and formation energy", "method": {"name": "r²SCAN", "program": "dft", "known_error": "On alloys and other crystals with few anions or none in our tests, it missed measured formation enthalpies by 0.05 eV per atom and volumes by 1.5% on average. Its competing phases and elements may have used any of our builds. Put on one zero, their energies agreed within 0.13 meV per atom in nine of ten, but about one magnetic run in fifty ended in another state."}, "notes": ["A learned potential took the relaxation's first steps, and DFT finished it. No distortion of lower symmetry was looked for, except any that an order of spins or orbitals brings, so the crystal may be unstable against one.", "The hull is built from a list of measured and predicted phases of these elements, in the same method. Most of those were relaxed by a learned potential and then loosely by DFT, which in a few left the potential's cell as it was.", "In our tests the cohesive energies of 22 transition metals missed by 0.4 eV per atom on average, and a compound carries its elements' errors in proportion.", "The states at the Fermi level are averaged over about 0.1 eV.", "A label such as In1 counts that element's sites, in the structure's order.", "The formation energy is relative to hcp Sc (ferromagnetic in r²SCAN, unlike the real metal; the moments lower that metal by about 40 meV per Sc atom), ferromagnetic fcc Ni and tetragonal In.", "Our list of phases has no other structure of this formula, so none was compared."], "values": {"formation_energy_eV_per_atom": -0.311, "energy_above_hull_meV_per_atom": 14, "cohesive_energy_eV_per_atom": 3.26, "band_gap_eV": 0.0, "states_at_fermi_level_per_eV_per_atom": 0.44, "unenhanced_sommerfeld_coefficient_mJ_per_K2_per_mol_of_atoms": 1.03, "density_g_per_cm3": 7.58, "volume_Å3_per_atom": 21.22, "magnetic_order": "none", "dimensions_of_bonding": 3, "is_polar": false, "nearest_neighbours_Å": {"Ni–In": 2.69, "In–In": 2.93, "Sc–In": 3.13}, "neighbours": {"Sc": "12 In (8 at 3.13 and 4 at 3.20 Å)", "Ni": "8 In at 2.69 Å [cube]", "In1": "8 In at 3.13 Å and 4 Sc at 3.20 Å [cuboctahedron]", "In2": "2 Ni at 2.69 Å, 7 In (1 at 2.93, 2 at 3.13 and 4 at 3.20 Å) and 2 Sc at 3.13 Å"}, "shortest_distances_of_other_pairs_Å": {"Sc–Ni": 3.64}, "lowest_mixture_of_other_formulas": [{"formula": "ScNi2In7", "space_group": "I4/mmm", "share_of_atoms": 0.714, "formation_energy_eV_per_atom": -0.297, "structure_is_from": "our own calculations"}, {"formula": "ScIn3", "space_group": "Pm-3m", "share_of_atoms": 0.286, "formation_energy_eV_per_atom": -0.396, "structure_is_from": "the Materials Project"}], "energy_above_that_mixture_meV_per_atom": 14}, "structure": {"cell": {"a": 4.52, "c": 7.271}, "sites": [["Sc", "1a", 0, 0, 0], ["Ni", "1b", 0, 0, 0.5], ["In", "1c", 0.5, 0.5, 0], ["In", "4i", 0, 0.5, 0.2986]], "relaxed_in": "r²SCAN", "before_relaxation": {"source": "a calculated one from the Alexandria database", "space_group": "P4/mmm", "cell": {"a": 4.589, "c": 7.313}, "sites": [["Sc", "1a", 0, 0, 0], ["Ni", "1b", 0, 0, 0.5], ["In", "1c", 0.5, 0.5, 0], ["In", "4i", 0, 0.5, 0.2972]]}}, "notes_on_the_results": {"notes": ["The relaxed crystal is itself among the listed phases, one built by analogy with a form of ScNiGa₅.", "No lower state came from starting with parallel or opposed spins."]}, "run_times": {"relaxation_and_ground_state": ["The learned potential PET-OMat, first guess at the structure, which DFT may not use (7 atoms): 14 s on 4 vCPUs (AMD EPYC).", "r²SCAN single point, 10 runs: from 5 s (7 atoms, 216 k-points, light settings) to 29 s (14 atoms, 108 k-points, spin-polarised, light settings) on 4 vCPUs, summing to 2.8 min.", "r²SCAN relaxation (7 atoms, 256 k-points, 5 steps): 22 s on 4 vCPUs (Intel Xeon).", "r²SCAN single point with band energies (7 atoms, 294 k-points, bands at 160 k-points): 15 s on 4 vCPUs (AMD EPYC).", "Together these used 14 vCPU-minutes."]}}